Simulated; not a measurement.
{"formula": "Ca2Mg2GeSi", "space_group": "P4mm", "property": "self-trapping of a carrier as a small polaron", "of": {"carrier": "hole"}, "method": {"name": "r²SCAN supercell at one k-point, searched from several distortions in PBEsol, with the carrier's self-interaction avoided by taking its energy from an orbital of the distorted, neutral cell and its forces from a run with a twentieth of it", "program": "VASP 6.6.1, with our DFT code for the permittivities", "known_error": "In 34 cases in oxides and halides, of which only three were free holes, it agreed with measurement on whether a carrier traps itself."}, "notes": ["A starting distortion around a single atom was calculated for Ca, Ge and Si, and for no other element.", "Only a few of the crystal's bonds and sites were distorted, so a trap elsewhere isn't ruled out."], "caution": "The crystal's structure or ground state is in some doubt; see the notes after the results.", "values": {"trapping_energy_eV": 0.0}, "structure": {"cell": {"a": 4.391, "c": 7.295}, "sites": [["Ca", "1a", 0, 0, 0], ["Ca", "1b", 0.5, 0.5, 0.3086], ["Mg", "2c", 0.5, 0, 0.6554], ["Ge", "1a", 0, 0, 0.4214], ["Si", "1b", 0.5, 0.5, 0.8853]], "relaxed_in": "r²SCAN", "starting_structure": "a calculated one from the Open Quantum Materials Database"}, "ground_state": {"method": "r²SCAN", "program": "our DFT code", "energy_above_hull_meV_per_atom": 24, "magnetic_order": "none"}, "notes_on_the_results": {"notes": ["The supercell has 48 atoms, and its images lie 11.4 Å apart. In that cell, at one mean-value k-point, away from Γ, VASP relaxed five starting distortions with PBEsol, in which none bound the hole, and then the likeliest of them with r²SCAN. In r²SCAN, at that k-point, the undistorted cell's highest filled orbital is 43% on Ge, 26% on Si, 22% on Ca and 8% on Mg, counting only what lies within spheres about the atoms.", "No self-trapped hole was found. From the likeliest starting structure it spread too far to count as localised in both functionals, even when the forces that it exerts on the atoms were artificially increased. So the trapping energy is given as 0. A large polaron, wider than the cell, isn't ruled out.", "The remaining notes are on the crystal's structure and ground state.", "In r²SCAN, a gap as narrow as this crystal's is often half the real one, or less."]}, "run_times": {"this_property": ["Our DFT code, r²SCAN single point (6 atoms, 64 k-points): 7 s on 4 vCPUs (Intel Xeon).", "Our DFT code, r²SCAN DFPT permittivity and Born charges with their ground state (6 atoms, 75 k-points): 3.2 min on 4 vCPUs (Intel Xeon).", "Our DFT code, r²SCAN DFPT Γ-point phonons with their ground state (6 atoms, 75 k-points): 10 min on 4 vCPUs (Intel Xeon)."]}}